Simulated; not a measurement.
{"material": "amorphous SiO₂/largely crystalline HfO₂ with an oxide layer of Pm", "family": "dipole layers between amorphous silica and largely crystalline hafnia", "design": {"dopant": "Pm", "codopant": null, "share": 50}, "added_cations_1e14_per_cm2": {"Pm": 7.26}, "method": "Learned potentials made this structure. NEP89 quenched the two films, and PET-MAD relaxed them, and then, with every mass set to 25 u, melted the middle of the stack at 5000 K, held it at 3200 K for 4.5 ps, cooled it to 1400 K in 9 ps and then to 100 K, and relaxed it. r²SCAN in our DFT code at 500 eV (PAW, Γ point, dipole correction) then relaxed it for up to 12 steps, towards 0.12 eV/Å. Atoms tagged 0 stayed where the potentials put them, and those tagged 2 moved as one body. The undoped stacks' and crystalline oxides' values were calculated beforehand in our DFT code, with the same PAW files. A threshold shift is the vacuum step of a blank, which is the same stack with a layer of HfO₂, less this stack's. The learned potential is poor for open 4f shells, so it melted La in place of Pm, and only the DFT relaxation tells the two apart. There Pm is trivalent, with its 4f electrons held in the core, so their levels are left out of the gap.", "check_against_measurements": "This method missed its check: for six elements, differences between mean shifts were 0.32 V off, where 0.25 was allowed and predicting no change gives 0.44. That supports a large change's direction, and not its size. The other quantities are unchecked. No measured shift was compared for Pm.", "limits": "There is no silicon channel, gate metal or fixed charge, and the layer was put at the interface by hand. The potentials have no explicit long-range electrostatics. PET-MAD's energies favour large dipoles more than r²SCAN's do, so it probably exaggerates differences between layers. The slab's free faces can set its gap. The melt's height is fixed by an assumed volume for each oxide, which the added thickness mostly repeats.", "note": "This is one small glass. Its step scatters from glass to glass by 0.6 to 1.2 V, depending on the layer, so only the mean of many is a prediction. A state's shares are as our DFT code divides it among the atoms, and another division would give other shares.", "caution": "Some of these results are doubtful; see the notes after them.", "zero_of_the_shifts": "The blank only adds HfO₂ to HfO₂, which should shift nothing, yet its vacuum step lies 0.26 ± 0.05 V from that of the stack with no layer, for an unknown cause. So the zero of these shifts is unsure by about that much, and those from the blank were mostly more negative than the measured ones.", "threshold_shift_of_all_cells_V": {"mean": -0.532, "standard_error": 0.08, "cells": 127, "mean_from_the_stack_with_no_layer": -0.267}, "r2SCAN": {"vacuum_step_hafnia_less_silica_eV": -1.524, "slab_gap_eV": 3.15, "highest_filled_state_shares": {"Si": 0.0, "O": 0.95, "Hf": 0.02, "Pm": 0.02}, "lowest_empty_state_shares": {"Si": 0.0, "O": 0.45, "Hf": 0.55, "Pm": 0.0}, "threshold_shift_V": 0.364, "largest_force_left_eV_per_angstrom": 0.077, "dopants": {"Pm": {"effective_coordination_number": 5.42, "oxygen_bond_angstrom": 2.379, "share_of_its_oxygens_on_Si": 0.43, "share_of_its_oxygens_on_Hf": 0.57}}, "Si_O_Si_bridges": 42, "oxygens_on_one_Si": 12, "O_O_bonds": 0}, "structure_from_the_learned_potentials": {"cell_angstrom": [10.5, 10.5, 30.0], "elements": "Si Si O O Si O Si O Si Si O O O O O O Si O O Si O O Si O O O O O Si O O O O Si O O Si Si O O Si O Si Si O O Si Si O O O O O O Si O O O O O O O Si O O Si O Si Si O O Si O O O O O O Hf O Hf O O O Hf O O O O O O O Hf O O Hf O O O Hf O Hf Hf Hf Hf O Hf O Hf Hf O Hf O O O O O Hf O O Hf Hf O O Hf Hf O O O O O O O O O Hf Hf O O O Hf O Hf Hf O O Pm Pm O O O Pm Pm O O Pm O Pm O O Pm O O Pm", "tags": "01010000111000011101111001001111111001100001110001010110001110011110111022211112211121111122122211112122122121122121211221212111121112221121111211111111111111111111", "positions_angstrom": [[4.026, 0.804, 6.298], [8.284, 3.071, 12.099], [7.85, 9.579, 5.452], [6.856, 7.379, 10.06], [6.425, 9.243, 6.21], [7.815, 1.216, 8.666], [9.622, 6.257, 6.127], [5.628, 2.714, 8.946], [3.57, 8.74, 10.046], [2.505, 2.585, 10.924], [0.365, 8.34, 10.644], [0.784, 2.546, 5.607], [5.471, 4.987, 5.658], [0.204, 5.222, 5.427], [9.85, 6.064, 7.746], [4.579, 7.876, 9.035], [6.882, 2.001, 9.789], [9.624, 9.606, 12.616], [6.724, 6.075, 7.719], [5.823, 6.72, 9.034], [10.336, 4.493, 9.889], [3.605, 3.649, 10.419], [0.205, 4.551, 11.458], [9.876, 7.841, 5.78], [8.093, 5.905, 5.618], [4.183, 9.73, 11.173], [2.8, 4.302, 5.546], [1.184, 4.244, 7.62], [7.214, 7.047, 11.606], [6.364, 0.987, 10.899], [9.407, 4.27, 12.338], [1.938, 1.818, 9.622], [7.087, 2.974, 13.184], [4.689, 4.0, 9.237], [5.283, 5.387, 9.784], [3.598, 0.368, 7.832], [8.024, 10.09, 8.576], [1.373, 7.097, 10.655], [6.716, 5.65, 12.128], [4.524, 2.376, 6.142], [1.084, 0.961, 5.91], [5.212, 10.276, 5.826], [9.383, 9.387, 6.022], [8.88, 6.74, 15.522], [3.047, 1.536, 11.984], [6.574, 8.232, 12.608], [1.238, 4.073, 6.008], [2.177, 0.593, 8.62], [4.113, 4.438, 7.799], [2.28, 9.952, 13.266], [6.049, 7.687, 5.811], [2.85, 7.603, 10.996], [2.629, 0.649, 5.43], [8.503, 9.563, 10.08], [3.587, 0.044, 12.483], [6.734, 9.429, 7.812], [9.28, 9.691, 7.627], [1.032, 0.646, 7.498], [7.744, 3.176, 10.546], [1.314, 3.367, 11.752], [1.494, 6.36, 9.226], [10.432, 10.447, 5.329], [4.257, 4.004, 6.242], [7.758, 8.987, 17.845], [6.963, 4.243, 18.927], [9.423, 8.811, 11.225], [4.775, 0.271, 13.501], [0.467, 5.274, 8.64], [6.407, 7.784, 14.204], [6.511, 9.167, 15.009], [0.922, 5.992, 11.8], [6.55, 6.152, 6.125], [5.533, 9.789, 23.859], [7.999, 8.37, 22.516], [2.983, 9.912, 23.972], [5.107, 6.885, 14.461], [1.824, 2.83, 20.219], [10.166, 8.209, 18.459], [9.634, 9.862, 16.981], [0.006, 9.94, 24.015], [9.835, 1.366, 23.662], [3.48, 4.705, 15.212], [0.283, 8.235, 21.99], [0.553, 10.266, 15.547], [9.602, 4.703, 23.53], [5.154, 1.199, 16.081], [7.623, 2.52, 20.874], [1.455, 4.732, 17.637], [9.769, 3.074, 19.606], [0.18, 4.671, 21.824], [3.094, 6.57, 23.9], [8.023, 4.518, 22.346], [2.711, 1.066, 19.382], [0.598, 3.029, 23.809], [8.468, 6.395, 23.99], [6.754, 9.974, 22.289], [10.165, 6.024, 14.868], [4.643, 3.015, 19.977], [5.401, 5.183, 21.721], [8.282, 7.155, 18.633], [5.562, 1.313, 22.054], [1.463, 8.398, 19.312], [4.238, 8.252, 23.411], [1.928, 3.025, 22.283], [5.998, 1.604, 19.933], [2.75, 8.279, 21.996], [1.639, 9.975, 22.366], [5.976, 3.748, 15.676], [4.29, 1.066, 23.663], [6.464, 10.321, 16.751], [7.807, 6.437, 20.594], [9.66, 8.045, 23.567], [0.408, 6.455, 23.871], [5.425, 8.431, 21.56], [2.828, 4.817, 22.056], [0.05, 1.191, 21.842], [5.815, 1.756, 24.671], [5.21, 4.879, 19.5], [7.436, 10.476, 20.426], [8.685, 2.975, 24.371], [6.964, 6.344, 22.473], [8.397, 4.4, 20.286], [8.073, 0.885, 22.941], [1.456, 6.424, 20.212], [4.357, 4.953, 23.565], [4.121, 3.046, 16.333], [9.415, 8.258, 15.687], [8.271, 0.537, 16.016], [4.28, 4.624, 17.817], [3.514, 3.03, 23.734], [1.506, 10.087, 20.397], [4.509, 0.138, 19.747], [9.595, 5.535, 19.103], [5.586, 6.782, 23.847], [2.768, 1.161, 22.142], [1.721, 6.479, 22.302], [0.868, 4.602, 19.438], [2.127, 9.93, 18.098], [6.046, 4.308, 24.351], [4.951, 9.113, 17.404], [4.992, 8.567, 19.36], [6.003, 6.894, 18.853], [9.168, 1.213, 20.243], [6.875, 2.823, 23.432], [3.359, 7.629, 19.042], [2.341, 9.634, 9.398], [0.376, 1.271, 13.77], [4.006, 6.675, 16.552], [9.843, 0.57, 18.573], [2.539, 2.207, 15.162], [8.291, 6.13, 16.907], [5.405, 4.578, 13.582], [0.798, 8.175, 14.136], [3.126, 1.902, 17.719], [9.895, 2.793, 15.28], [7.919, 2.946, 16.505], [9.083, 1.682, 12.339], [7.014, 0.317, 12.939], [6.836, 1.414, 18.145], [8.802, 7.349, 11.632], [3.044, 10.421, 15.93], [2.392, 7.962, 15.663], [7.64, 6.75, 14.483], [1.112, 4.279, 15.48]]}, "structure_after_r2SCAN": {"cell_angstrom": [10.5, 10.5, 30.0], "elements": "Si Si O O Si O Si O Si Si O O O O O O Si O O Si O O Si O O O O O Si O O O O Si O O Si Si O O Si O Si Si O O Si Si O O O O O O Si O O O O O O O Si O O Si O Si Si O O Si O O O O O O Hf O Hf O O O Hf O O O O O O O Hf O O Hf O O O Hf O Hf Hf Hf Hf O Hf O Hf Hf O Hf O O O O O Hf O O Hf Hf O O Hf Hf O O O O O O O O O Hf Hf O O O Hf O Hf Hf O O Pm Pm O O O Pm Pm O O Pm O Pm O O Pm O O Pm", "tags": "01010000111000011101111001001111111001100001110001010110001110011110111022211112211121111122122211112122122121122121211221212111121112221121111211111111111111111111", "positions_angstrom": [[4.026, 0.804, 6.298], [8.352, 3.007, 12.022], [7.85, 9.579, 5.452], [6.824, 7.447, 9.966], [6.425, 9.243, 6.21], [7.815, 1.216, 8.666], [9.622, 6.257, 6.127], [5.628, 2.714, 8.946], [3.576, 8.713, 9.948], [2.575, 2.566, 10.926], [0.511, 8.372, 10.882], [0.784, 2.546, 5.607], [5.471, 4.987, 5.658], [0.204, 5.222, 5.427], [9.85, 6.064, 7.746], [4.545, 7.85, 8.904], [6.882, 1.992, 9.774], [9.537, 9.557, 12.64], [6.724, 6.075, 7.719], [5.797, 6.724, 8.985], [10.43, 4.431, 9.894], [3.545, 3.704, 10.348], [0.277, 4.491, 11.466], [9.876, 7.841, 5.78], [8.093, 5.905, 5.618], [4.231, 9.713, 11.031], [2.8, 4.302, 5.546], [1.184, 4.244, 7.62], [7.282, 7.02, 11.451], [6.39, 0.957, 10.874], [9.449, 4.219, 12.304], [1.933, 1.772, 9.67], [7.146, 2.877, 13.09], [4.696, 4.012, 9.23], [5.288, 5.401, 9.762], [3.598, 0.368, 7.832], [8.024, 10.09, 8.576], [1.44, 7.074, 10.672], [6.801, 5.62, 11.959], [4.524, 2.376, 6.142], [1.084, 0.961, 5.91], [5.212, 10.276, 5.826], [9.383, 9.387, 6.022], [9.25, 6.591, 15.225], [3.332, 1.57, 11.897], [6.721, 8.212, 12.483], [1.238, 4.073, 6.008], [2.177, 0.593, 8.62], [4.113, 4.438, 7.799], [2.313, 10.031, 13.094], [6.049, 7.687, 5.811], [2.939, 7.552, 10.94], [2.629, 0.649, 5.43], [8.582, 9.57, 10.068], [3.7, 0.023, 12.36], [6.734, 9.429, 7.812], [9.28, 9.691, 7.627], [1.032, 0.646, 7.498], [7.795, 3.15, 10.488], [1.367, 3.279, 11.82], [1.44, 6.421, 9.204], [10.432, 10.447, 5.329], [4.257, 4.004, 6.242], [8.024, 8.83, 17.566], [7.348, 4.142, 18.57], [9.464, 8.789, 11.222], [4.854, 0.034, 13.45], [0.467, 5.274, 8.64], [6.75, 7.779, 14.075], [6.946, 9.197, 14.784], [1.031, 5.918, 11.78], [6.55, 6.152, 6.125], [5.861, 9.589, 23.562], [8.327, 8.17, 22.22], [3.311, 9.713, 23.675], [5.496, 6.893, 14.535], [2.128, 2.648, 19.92], [10.437, 8.024, 18.176], [9.871, 9.732, 16.748], [0.334, 9.74, 23.718], [10.163, 1.166, 23.366], [3.809, 4.635, 14.967], [0.605, 8.017, 21.696], [0.789, 10.166, 15.346], [9.93, 4.504, 23.233], [5.363, 1.075, 15.88], [7.924, 2.373, 20.594], [1.753, 4.62, 17.284], [10.056, 2.892, 19.228], [0.488, 4.471, 21.521], [3.422, 6.37, 23.603], [8.351, 4.318, 22.049], [2.95, 0.837, 19.063], [0.926, 2.829, 23.512], [8.796, 6.196, 23.693], [7.082, 9.774, 21.992], [10.565, 5.959, 14.54], [5.04, 2.93, 19.711], [5.723, 5.009, 21.43], [8.582, 6.964, 18.313], [5.891, 1.114, 21.757], [1.741, 8.2, 18.985], [4.566, 8.052, 23.114], [2.256, 2.825, 21.986], [6.277, 1.446, 19.679], [3.079, 8.079, 21.7], [1.967, 9.776, 22.069], [6.301, 3.602, 15.649], [4.618, 0.866, 23.366], [6.722, 10.262, 16.527], [8.111, 6.246, 20.291], [9.988, 7.845, 23.27], [0.736, 6.256, 23.574], [5.722, 8.274, 21.251], [3.156, 4.618, 21.759], [0.366, 1.017, 21.541], [6.144, 1.556, 24.374], [5.58, 4.778, 19.182], [7.751, 10.312, 20.143], [9.013, 2.776, 24.074], [7.292, 6.144, 22.176], [8.738, 4.231, 19.992], [8.402, 0.686, 22.644], [1.804, 6.222, 19.904], [4.685, 4.753, 23.268], [4.375, 2.953, 16.137], [9.737, 8.114, 15.471], [8.573, 0.521, 15.835], [4.526, 4.565, 17.593], [3.842, 2.83, 23.437], [1.822, 9.841, 20.116], [4.797, -0.013, 19.43], [9.941, 5.38, 18.828], [5.914, 6.582, 23.55], [3.096, 0.961, 21.845], [2.049, 6.28, 22.005], [1.2, 4.423, 19.094], [2.418, 9.754, 17.79], [6.374, 4.109, 24.054], [5.233, 8.962, 17.082], [5.279, 8.417, 19.029], [6.327, 6.77, 18.556], [9.461, 1.049, 19.966], [7.203, 2.623, 23.135], [3.658, 7.458, 18.672], [2.313, 9.589, 9.336], [0.38, 1.191, 13.72], [4.148, 6.632, 16.336], [10.225, 0.35, 18.373], [2.723, 2.162, 14.98], [8.686, 5.91, 16.59], [5.809, 4.662, 13.683], [1.007, 8.204, 13.946], [3.412, 1.761, 17.478], [10.166, 2.812, 15.129], [8.255, 2.884, 16.451], [9.148, 1.617, 12.264], [7.139, 0.282, 12.833], [7.184, 1.311, 17.919], [8.882, 7.275, 11.414], [3.272, 10.368, 15.615], [2.659, 7.938, 15.366], [7.973, 6.69, 14.226], [1.444, 4.183, 15.156]]}, "notes_on_the_results": {"known_limit": "Where our DFT code holds a lanthanide's 4f shell in the core, it uses pslibrary's PAW files with an added f projector. That projector was set by agreement with VASP, so a repeat in VASP isn't wholly independent. "}, "run_times": ["melt and quench of 2 cells with the learned potential PET-MAD, 64 runs (164 atoms): 2,072 to 5,028 s each on 4 vCPUs (AMD EPYC, Intel Xeon).", "r²SCAN relaxation in our DFT code, 128 runs (164 atoms): 156 to 1,005 s each on 16 vCPUs (AMD EPYC, Intel Xeon).", "HSE06 single point in our DFT code, 4 runs (164 atoms): 430 to 716 s each on 16 vCPUs (AMD EPYC, Intel Xeon)."]}